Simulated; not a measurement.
{"formula": "Ag2InBS4", "space_group": "I-4", "property": "point defect", "of": {"defect": "Ag vacancy", "site": ["Ag", "2c", 0, 0.5, 0.25]}, "method": {"name": "r²SCAN supercell at one k-point, searched from several starting structures in PBEsol, corrected for its size, and set against HSE06's band edges", "program": "VASP 6.6.1, with our DFT code for the band edges and the permittivity, and pydefect 0.10.1 for the correction"}, "notes": ["The remaining notes are on the crystal's structure and ground state.", "r²SCAN puts Cu's and Ag's filled d levels too high, so such a compound's gap is typically 0.6 to 1.1 eV too narrow, and can close."], "values": {"host_band_gap_eV": 2.15, "stable_charges": [0, -1], "transition_levels": [{"charges": "0/-1", "above_valence_band_eV": 0.11, "below_conduction_band_eV": 2.04, "kind": "shallow acceptor"}], "formation_energy_with_fermi_level_at_valence_band_top_eV": {"0": 1.06, "-1": 1.17}, "formation_energy_with_fermi_level_in_mid_gap_eV": 0.09, "growth_for_these_energies": {"favours_the_defect": "most", "chemical_potentials_from_elements_at_0_K_eV": {"Ag": -0.11}, "in_equilibrium_with": ["the phases into which the crystal would decompose, in its place", "solid AgBS₂ (structure by analogy)", "solid BS₂"]}, "opposite_growth": {"chemical_potentials_from_elements_at_0_K_eV": {"Ag": 0.0}, "in_equilibrium_with": ["the phases into which the crystal would decompose, in its place", "elemental Ag"], "adds_to_formation_energy_eV": 0.11}}, "structure": {"cell": {"a": 5.657, "c": 10.108}, "sites": [["Ag", "2a", 0, 0, 0], ["Ag", "2c", 0, 0.5, 0.25], ["In", "2b", 0, 0, 0.5], ["B", "2d", 0, 0.5, 0.75], ["S", "8g", 0.1993, 0.2954, 0.6437]], "relaxed_in": "r²SCAN", "starting_structure": "a calculated one, made by putting other elements into a structure from the Materials Project or the Crystallography Open Database and relaxing it with the learned potential PET-OMat"}, "ground_state": {"method": "r²SCAN", "program": "our DFT code", "energy_above_hull_meV_per_atom": 23, "magnetic_order": "none"}, "notes_on_the_results": {"notes": ["Charges from +1 to −1 were calculated, in a supercell of 48 atoms whose images lie 10.3 Å apart. There, at one mean-value k-point, away from Γ, VASP relaxed seven defect structures with PBEsol, and then, with r²SCAN, the best at each charge that the defect held. A relaxation stops, often at its first step in the second functional, once it is predicted to gain under 4 meV more in the first or 8 meV in the second, and that gain is counted. One that runs out of steps may have up to 50 meV left. The size correction (after Kumagai and Oba) uses a static permittivity of 9.6 to 10.1 by axis. Of two sites it is on the one that is lowest at a charge of −1, by 0.24 eV in PBEsol. Its other charges were started only there, and on another site its levels may differ.", "Aligned by the mean electrostatic potential, HSE06's valence-band top lies 0.50 eV below r²SCAN's, and its conduction-band bottom 0.19 eV above r²SCAN's, whose gap is 1.46 eV with the supercell's settings. Unless it is said below, a deep level stays put while those edges move, so its depth changes by that edge's shift.", "The level (0/−1) is shallow: no deeper state of its hole was found by a search that began in PBEsol, and a hydrogen-like model with a calculated band mass of 0.81 free-electron masses binds it by roughly 0.11 eV.", "At a charge of −1, its 4 nearest S (at first 2.62 Å away) move about 0.1 Å inwards.", "These energies put the crystal 23 meV per atom above its competing phases of other formulas, which is within the functional's error, so it is taken as level with them, which narrows the chemical potentials' range or fixes them.", "With the Fermi level less than 0.98 eV below the conduction-band bottom its energy is below zero, so it would form until it had pushed the Fermi level back."], "on_the_method": {"known_error": "This sort of defect wasn't checked systematically, but donors' levels deeper than 0.1 eV were 0.4 eV from measured ones on average, and anion vacancies' 0.6 eV; formation energies were 0.5 eV off for Schottky and Frenkel pairs, nearly all in halides, and a like calculation of neutral oxygen vacancies was 0.8 eV off."}}, "run_times": {"this_property": ["Our DFT code, r²SCAN single point (8 atoms, 4×4×4 k-mesh): 4 s on 4 vCPUs (AMD EPYC 9R45).", "Our DFT code, HSE06 single point with band energies (8 atoms, 5×5×5 k-mesh, bands at 2 k-points): 61 s on 16 vCPUs (AMD EPYC).", "Our DFT code, r²SCAN single point with band energies (8 atoms, 5×5×5 k-mesh, bands at 4 k-points): 8 s on 4 vCPUs (AMD EPYC).", "Our DFT code, r²SCAN DFPT Γ-point phonons, permittivity and Born charges with their ground state (8 atoms, 5×5×5 k-mesh, further k-points of its own for the field's response): 37 s on 16 vCPUs (AMD EPYC).", "pydefect, finite-size charge corrections, 6 runs: 2 to 3 s each on 4 vCPUs, summing to 13 s.", "Its runs, timed or not, include those on the perfect crystal, and any on an element, but not those behind its hull of competing phases."]}}